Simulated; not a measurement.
{"formula": "ZnC2O4N4H6", "space_group": "Pc", "property": "Seebeck coefficient against doping and temperature", "of": {"carriers": "holes"}, "method": {"name": "Boltzmann equation at a constant relaxation time, on r²SCAN's bands with spin–orbit coupling and without rVV10", "program": "The DFT code and BoltzTraP2 26.3.1", "known_error": "In our only tests with gaps over 1 eV in r²SCAN, on three oxides and TiCoSb, whose gaps reach 2.2 eV, it fell short of all 14 measured coefficients, typically by a third. Our checks add no k-points between the lines that a note describes, so a value can occasionally be off by several times what they show, above all where many bands cross near an edge, as in a supercell."}, "notes": ["Each mass is that of one parabolic band with as many holes and the same conductivity or Seebeck coefficient.", "While one sign of carrier conducts, the coefficient depends on how the relaxation time changes with energy, and not on its length. The second set of values has scattering in proportion to the density of states, which in doped crystals missed measurements by more, nearly always falling short, and sometimes had the wrong sign.", "Doping only moves the Fermi level in the static crystal's bands, which is crude at 10²¹ per cm³. Phonon drag and polarons are left out, and whether the crystal can be so doped or so heated isn't calculated.", "The remaining notes are on the crystal's structure and ground state.", "The gap in r²SCAN+rVV10 is typically 20 to 30% too narrow, by our tests."], "caution": "Some of these results are doubtful; see the notes after them.", "values": {"net_doping_per_cm3": [1e+18, 1e+19, 1e+20, 1e+21], "seebeck_coefficient_microvolt_per_K": {"300 K": [692, 495, 305, 147], "600 K": [786, 588, 390, 197], "900 K": [811, 613, 414, 215]}, "seebeck_coefficient_with_scattering_by_density_of_states_microvolt_per_K": {"300 K": [585, 388, 198, 78], "600 K": [716, 518, 323, 152], "900 K": [774, 575, 378, 189]}, "seebeck_coefficient_by_axis_microvolt_per_K": {"best conducting": {"300 K": [713, 516, 325, 158], "600 K": [796, 597, 399, 202], "900 K": [815, 617, 418, 217]}, "second": {"300 K": [627, 430, 237, 81], "600 K": [737, 538, 342, 162], "900 K": [789, 590, 393, 201]}, "third": {"300 K": [663, 466, 276, 122], "600 K": [757, 558, 361, 169], "900 K": [789, 591, 393, 194]}}, "conductivity_over_relaxation_time_1e18_per_ohm_m_s": {"300 K": [0.012, 0.12, 1.2, 10], "600 K": [0.0092, 0.092, 0.92, 8.6], "900 K": [0.0076, 0.076, 0.75, 7.1]}, "conductivity_over_relaxation_time_by_axis_1e18_per_ohm_m_s": {"best conducting": {"300 K": [0.026, 0.26, 2.6, 25], "600 K": [0.023, 0.23, 2.3, 22], "900 K": [0.019, 0.19, 1.9, 19]}, "second": {"300 K": [0.0079, 0.079, 0.72, 3.9], "600 K": [0.0037, 0.037, 0.36, 2.8], "900 K": [0.0026, 0.026, 0.25, 2.2]}, "third": {"300 K": [0.0014, 0.014, 0.13, 1.0], "600 K": [0.00086, 0.0086, 0.085, 0.73], "900 K": [0.00062, 0.0062, 0.062, 0.55]}}, "fermi_level_below_the_valence_band_top_eV": {"300 K": [-0.13, -0.07, -0.01, 0.07], "600 K": [-0.34, -0.22, -0.1, 0.03], "900 K": [-0.57, -0.39, -0.21, -0.02]}, "conductivity_mass_in_electron_masses": {"300 K": [2.4, 2.4, 2.4, 2.8], "600 K": [3.0, 3.1, 3.1, 3.3], "900 K": [3.7, 3.7, 3.8, 4.0]}, "seebeck_mass_in_electron_masses": {"300 K": [4.7, 4.7, 4.9, 5.9], "600 K": [4.8, 4.8, 4.8, 4.7], "900 K": [3.9, 3.9, 3.9, 3.6]}, "highest_power_factor_over_relaxation_time_1e10_W_per_m_K2_s": {"300 K": 22, "600 K": 33, "900 K": 33}, "doping_at_that_power_factor_per_cm3": {"300 K": 1e+21, "600 K": 1e+21, "900 K": 1e+21}, "seebeck_coefficient_at_that_power_factor_microvolt_per_K": {"300 K": 147, "600 K": 197, "900 K": 215}, "gap_of_these_bands_eV": 5.59}, "structure": {"cell": {"a": 6.518, "b": 5.007, "c": 8.949, "beta": 108.02}, "sites": [["Zn", "2a", -0.0094, 0.2176, 0.005], ["C", "2a", 0.1756, 0.1063, 0.325], ["C", "2a", 0.6937, 0.39, 0.7241], ["O", "2a", 0.0279, 0.0092, 0.2106], ["O", "2a", 0.236, 0.0008, 0.4616], ["O", "2a", 0.603, 0.4956, 0.0956], ["O", "2a", 0.8584, 0.4817, 0.8302], ["N", "2a", 0.1935, 0.4741, 0.1624], ["N", "2a", 0.2816, 0.3298, 0.3028], ["N", "2a", 0.6017, 0.1583, 0.7565], ["N", "2a", 0.713, 0.01, 0.8905], ["H", "2a", 0.1211, 0.3549, 0.6843], ["H", "2a", 0.3175, 0.4777, 0.6198], ["H", "2a", 0.3854, 0.4229, 0.398], ["H", "2a", 0.4932, 0.0611, 0.6664], ["H", "2a", 0.6165, 0.0125, 0.4599], ["H", "2a", 0.7542, 0.1749, 0.3588]], "relaxed_in": "r²SCAN+rVV10", "starting_structure": "a measured one from the Crystallography Open Database"}, "ground_state": {"method": "r²SCAN+rVV10", "program": "dft", "energy_above_hull_meV_per_atom": 122, "magnetic_order": "none"}, "notes_on_the_results": {"notes": ["The bands have a gap of 5.59 eV, against a gap of 5.60 eV without spin–orbit coupling.", "Within 0.3 eV of their top, the valence bands have maxima at the zone-boundary point k = (0.5, 0, 0) (one valley), at the zone-boundary point k = (0.5, 0.5, 0) (one valley, 0.05 eV lower) and at the zone-boundary point k = (0, 0, 0.5) (one valley, 0.07 eV lower). Here k is in the reciprocal axes of the conventional cell. Valleys with a barrier of under 15 meV between them count as one. Where two bands cross, the interpolation can make the crossing look like a valley.", "The sums count the calculated bands' states within 1.2 eV of the band edges, with BoltzTraP2's limit on the Fermi function's argument (fd._FD_XMAX) set to 60. For the second set, our script finds the mean squared velocity at each energy in bins of 0.005 meV, on up to eight randomly shifted k-meshes.", "BoltzTraP2 interpolated the bands from 703 k-points that symmetry leaves distinct, and misses further points near the edges by about 1 meV. The crystal's lattice planes lie up to 8.5 Å apart, so each k-point near a band edge was put on a line of 12 across the zone, at right angles to those planes. As a check, the sums were repeated with lines of half as many, and with a Fourier series that is smoother from one line to the next, each time with other random shifts. That changes the given tables of Seebeck coefficients and conductivities by 2% or less, with a coefficient's size taken as at least 86 μV/K and at most 500.", "The values without an axis are for grains of all orientations side by side. In so low a symmetry the axes are the conductivity's principal ones, which are found anew at each doping and temperature. It can conduct under 5% as well along the third as it does at best, so the coefficient there is of little use.", "The highest power factor is sought among the dopings of 10¹⁷ to 10²¹ per cm³ that give the coefficient the carriers' own sign, and leave the Fermi level within 0.5 eV of the gap. At 300, 600 and 900 K it is still rising at one of those limits.", "The remaining notes are on the crystal's structure and ground state.", "Its volume ends 6% smaller than in the measured structure from which it began. The calculation leaves out thermal and zero-point expansion."]}, "run_times": {"this_property": ["r²SCAN single point (34 atoms, 36 k-points): 21 s on 4 vCPUs (AMD EPYC).", "r²SCAN single point (34 atoms, 150 k-points): 13 s on 16 vCPUs (AMD EPYC).", "r²SCAN single point with band energies, 3 runs (34 atoms, 36 k-points): from 8 s (bands at 22 k-points) to 19 s (bands at 98 k-points) on 16 vCPUs (AMD EPYC), summing to 40 s.", "r²SCAN+SOC single point with band energies, 3 runs (34 atoms, 36 k-points): from 22 s (bands at 5 k-points) to 3.5 min (bands at 197 k-points) on 16 vCPUs (Intel Xeon), summing to 5.5 min.", "r²SCAN+SOC single point with band energies, 2 runs (34 atoms, 36 k-points): 3.5 min (bands at 247 k-points) and 8.7 min (bands at 248 k-points) on 16 vCPUs (Intel Xeon).", "BoltzTraP2, band interpolation and Boltzmann transport, 3 runs (34 atoms, 28 bands): from 29 s to 51 s (both of those: 703 irreducible k-points) on 4 vCPUs (AMD EPYC), summing to 2.1 min.", "BoltzTraP2, band interpolation and search for valleys (34 atoms, 28 bands, 214 irreducible k-points): 3 s on 4 vCPUs (AMD EPYC).", "Together these used 5.1 vCPU-hours."]}}